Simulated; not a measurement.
{"material": "ScIn₃ on 3C-SiC(001)", "family": "contacts to silicon carbide", "design": {"semiconductor": "3C-SiC", "face": "(001)", "contact": "ScIn3"}, "name": "ScIn₃ on 3C-SiC(001)", "semiconductor": "3C-SiC", "semiconductor_face": "(001)", "contact": "ScIn3", "contact_structure": "relaxed from COD 1539387", "contact_space_group": "Pm-3m", "spin": "none, so any magnetic order is left out", "terminating_element": null, "segregated_element": null, "method": "Periodic cells of alternating semiconductor and contact, each with two interfaces and its own orientation of the contact, which takes the strain. The learned potential PET-MAD chose each cell's endings and arrangement. Our DFT code then relaxed all but the semiconductor's middle in r²SCAN (PAW, 480 eV). The potential searched cell 2 twice, on slabs with 6 and with 12 Å of the contact, and the first structure was kept unless the second was over 0.02 J/m² lower by that potential. A barrier joins r²SCAN's Fermi level to the bulk's HSE06 band edges through the electrostatic potential in that middle, with spin–orbit coupling in the valence edge. It and the interface energy are means of the cell's two interfaces. The interface energy is against the bulk semiconductor and the strained contact, whose strain energy is the learned potential's, at the chemical potentials given, which are in the middle of any range that is left free, and against the pure element for any added atoms. That with no reservoir has each cell at the potentials that favour it least, of those that the two crystals allow. A relaxation has settled once its forces are under 0.12 eV/Å and the next step promises under 0.03 eV, or once they are under 0.35 eV/Å and two steps have gained under 0.03 eV.", "check_against_measurements": {"summary": "This method failed its comparison with measurements on such contacts. Against 8 published barriers of cleanly laid or reacted contacts on bare 6H-SiC, it was 0.39 eV off (root mean square), and 0.18 eV too high on average. Seven more, on oxygen-covered 3C-SiC, were 0.71 eV too low. Over all 15, the difference between two contacts was 0.51 eV off, which is worse than the 0.41 eV of predicting none, and had the right sign in only 12 of 23 pairs that differ by 0.2 eV or more. Most compounds, and interface energies, are unchecked. The calculated gaps are 0.11 to 0.14 eV under the measured ones in Hara's thesis (Kyoto University). So these values are this method's, and aren't known to be a real contact's.", "properties": {}}, "notes": ["every interface is clean and at 0 K; the search lets the outer 3 to 4 Å of each crystal mix, which for a reactive metal can take up most or all of the contact, as that may be only 11 Å thick", "the search is short and can miss the lowest arrangement, and the barriers have no image lowering or band bending", "the k-mesh is shifted to leave out the zone's centre, so states at a band's very edge aren't sampled; a negative barrier means that the Fermi level lies in the band, and its size is rough", "VASP supplied the band edges' small steps from the k-mesh to the true extrema, and the spin–orbit shift"], "caution": "Some of these results are doubtful; see the notes after them.", "electron_barrier_eV": 0.25, "hole_barrier_eV": 1.97, "hse06_band_gap_eV": 2.22, "interface_energy_J_per_m2": 1.58, "interface_energy_with_no_reservoir_J_per_m2": 2.27, "values_are": "means over the cells", "cells_without_a_result": 0, "barrier_standard_error_eV": 0.19, "barrier_standard_error_is": "from the 0.27 eV by which such a contact's cells usually scatter", "chemical_potentials_against_the_elements_eV": {"Si": -0.36, "C": -0.36, "Sc": -0.81, "In": -0.27}, "cells": [{"contact_face": "(100)", "contact_strains_percent": [-3.0, -3.0], "area_angstrom2": 37.9, "formula": "C36In18Sc8Si40", "electron_barrier_eV": 0.19, "hole_barrier_eV": 2.04, "interface_energy_J_per_m2": 1.48, "k_mesh": [4, 4, 1], "largest_force_eV_per_angstrom": 0.086, "relaxation_settled": true, "thickest_mixed_layer_angstrom": 0.0, "contact_atoms": 26, "contact_atoms_over_3.6_angstrom_from_the_semiconductors": 16, "structure_from_the_learned_potential": {"lattice_angstrom": [[6.157, 0.0, 0.0], [0.0, 6.157, 0.0], [3.108, -1.545, 36.809]], "species": ["In", "In", "Sc", "Sc", "In", "In", "In", "In", "Sc", "Sc", "Si", "Si", "Si", "Si", "C", "C", "C", "C", "Si", "Si", "Si", "Si", "C", "C", "C", "C", "Si", "Si", "Si", "Si", "C", "C", "C", "C", "Si", "Si", "Si", "Si", "C", "C", "C", "C", "Si", "Si", "Si", "Si", "C", "C", "C", "C", "Si", "Si", "Si", "Si", "C", "C", "C", "C", "Si", "Si", "Si", "Si", "C", "C", "C", "C", "Si", "Si", "Si", "Si", "C", "C", "C", "C", "Si", "Si", "Si", "Si", "C", "C", "C", "C", "Si", "Si", "Si", "Si", "In", "In", "Sc", "Sc", "In", "In", "In", "In", "Sc", "Sc", "In", "In", "In", "In", "In", "In"], "cartesian_positions_angstrom": [[6.14, 3.079, -15.981], [3.059, 6.159, -15.923], [3.059, 3.081, -16.118], [-0.012, 6.157, -15.998], [4.633, 1.531, -13.632], [4.629, 4.635, -13.633], [1.487, 1.534, -13.615], [1.48, 4.636, -13.604], [3.082, 3.083, -11.505], [3.081, 0.005, -11.374], [1.17, 4.61, -10.335], [1.17, 1.554, -10.335], [4.982, 4.611, -10.333], [4.981, 1.555, -10.331], [1.532, 0.005, -9.276], [4.623, 0.005, -9.273], [1.527, 3.084, -9.259], [4.627, 3.084, -9.256], [3.077, 3.083, -8.188], [3.077, 0.005, -8.188], [-0.0, 6.162, -8.149], [6.156, 3.083, -8.137], [3.078, 4.622, -7.105], [3.077, 1.544, -7.105], [-0.0, 1.541, -7.072], [-0.001, 4.624, -7.072], [1.544, 1.54, -5.987], [4.612, 4.621, -5.987], [1.544, 4.621, -5.987], [4.612, 1.54, -5.987], [1.542, 0.002, -4.905], [1.542, 3.081, -4.906], [4.614, 0.002, -4.905], [4.614, 3.08, -4.907], [3.079, 3.079, -3.81], [3.079, 0.0, -3.81], [6.157, 3.079, -3.81], [6.157, 0.0, -3.81], [3.079, 4.618, -2.721], [3.079, 1.539, -2.721], [6.157, 4.618, -2.721], [6.157, 1.539, -2.721], [4.618, 1.539, -1.633], [4.618, 4.618, -1.633], [1.539, 1.539, -1.633], [1.539, 4.618, -1.633], [4.618, 3.079, -0.544], [4.618, 0.0, -0.544], [1.539, 3.079, -0.544], [1.539, 0.0, -0.544], [0.0, 0.0, 0.544], [0.0, 3.079, 0.544], [3.079, 0.0, 0.544], [3.079, 3.079, 0.544], [0.0, 1.539, 1.633], [0.0, 4.618, 1.633], [3.079, 1.539, 1.633], [3.079, 4.618, 1.633], [1.539, 4.618, 2.721], [1.539, 1.539, 2.721], [4.618, 4.618, 2.721], [4.618, 1.539, 2.721], [1.539, 0.0, 3.81], [1.539, 3.079, 3.81], [4.618, 0.0, 3.81], [4.618, 3.079, 3.81], [3.079, 3.08, 4.897], [3.079, -0.005, 4.897], [6.157, 3.074, 4.897], [6.158, 0.001, 4.897], [3.079, 1.537, 5.983], [6.158, 4.616, 5.984], [3.078, 4.615, 6.002], [6.157, 1.537, 6.001], [4.601, 1.536, 7.08], [1.522, 4.614, 7.081], [1.557, 1.536, 7.079], [4.636, 4.614, 7.08], [1.54, -0.003, 8.177], [4.618, 3.075, 8.177], [1.539, 3.075, 8.178], [4.617, 6.154, 8.177], [3.078, 5.894, 9.242], [6.157, 2.816, 9.242], [6.157, 0.252, 9.244], [3.079, 3.331, 9.244], [6.159, 4.616, 11.331], [3.08, 1.538, 11.329], [3.086, 4.617, 11.723], [6.165, 1.538, 11.724], [4.623, -0.001, 13.854], [1.545, 3.077, 13.853], [4.624, 3.076, 13.858], [1.547, -0.002, 13.858], [6.169, 1.536, 16.137], [3.09, 4.614, 16.139], [3.085, 1.536, 16.181], [6.166, 4.615, 16.177], [1.549, 3.084, 18.47], [4.625, -0.01, 18.468], [1.551, -0.013, 18.475], [4.626, 3.084, 18.472]]}, "structure_relaxed_in_r2scan": {"lattice_angstrom": [[6.157, 0.0, 0.0], [0.0, 6.157, 0.0], [3.095, -1.543, 36.91]], "species": ["In", "In", "Sc", "Sc", "In", "In", "In", "In", "Sc", "Sc", "Si", "Si", "Si", "Si", "C", "C", "C", "C", "Si", "Si", "Si", "Si", "C", "C", "C", "C", "Si", "Si", "Si", "Si", "C", "C", "C", "C", "Si", "Si", "Si", "Si", "C", "C", "C", "C", "Si", "Si", "Si", "Si", "C", "C", "C", "C", "Si", "Si", "Si", "Si", "C", "C", "C", "C", "Si", "Si", "Si", "Si", "C", "C", "C", "C", "Si", "Si", "Si", "Si", "C", "C", "C", "C", "Si", "Si", "Si", "Si", "C", "C", "C", "C", "Si", "Si", "Si", "Si", "In", "In", "Sc", "Sc", "In", "In", "In", "In", "Sc", "Sc", "In", "In", "In", "In", "In", "In"], "cartesian_positions_angstrom": [[6.15, 3.081, -16.18], [3.072, 6.159, -16.117], [3.072, 3.08, -16.41], [-0.006, 6.159, -16.259], [4.637, 1.537, -13.922], [4.638, 4.624, -13.921], [1.509, 1.537, -13.923], [1.51, 4.622, -13.924], [3.074, 3.08, -11.911], [3.076, 0.001, -11.547], [1.214, 4.56, -10.343], [1.214, 1.6, -10.343], [4.94, 4.56, -10.343], [4.94, 1.6, -10.343], [1.533, 0.001, -9.307], [4.621, 0.001, -9.306], [1.51, 3.08, -9.194], [4.646, 3.08, -9.192], [3.077, 3.079, -8.178], [3.077, 0.001, -8.212], [-0.001, 6.158, -8.175], [6.156, 3.08, -8.089], [3.078, 4.629, -7.097], [3.078, 1.529, -7.097], [-0.001, 1.52, -7.056], [-0.001, 4.639, -7.056], [1.547, 1.531, -5.987], [4.609, 4.627, -5.986], [1.547, 4.627, -5.987], [4.609, 1.531, -5.986], [1.544, 0.0, -4.893], [1.543, 3.079, -4.906], [4.612, 0.0, -4.893], [4.614, 3.079, -4.906], [3.079, 3.079, -3.81], [3.079, 0.0, -3.81], [6.157, 3.079, -3.81], [6.157, 0.0, -3.81], [3.079, 4.618, -2.721], [3.079, 1.539, -2.721], [6.157, 4.618, -2.721], [6.157, 1.539, -2.721], [4.618, 1.539, -1.633], [4.618, 4.618, -1.633], [1.539, 1.539, -1.633], [1.539, 4.618, -1.633], [4.618, 3.079, -0.544], [4.618, 0.0, -0.544], [1.539, 3.079, -0.544], [1.539, 0.0, -0.544], [0.0, 0.0, 0.544], [0.0, 3.079, 0.544], [3.079, 0.0, 0.544], [3.079, 3.079, 0.544], [0.0, 1.539, 1.633], [0.0, 4.618, 1.633], [3.079, 1.539, 1.633], [3.079, 4.618, 1.633], [1.539, 4.618, 2.721], [1.539, 1.539, 2.721], [4.618, 4.618, 2.721], [4.618, 1.539, 2.721], [1.539, 0.0, 3.81], [1.539, 3.079, 3.81], [4.618, 0.0, 3.81], [4.618, 3.079, 3.81], [3.079, 3.083, 4.904], [3.079, -0.004, 4.904], [6.157, 3.074, 4.903], [6.157, 0.004, 4.903], [3.079, 1.539, 5.983], [6.158, 4.618, 5.981], [3.079, 4.618, 6.007], [6.158, 1.539, 6.006], [4.599, 1.539, 7.089], [1.518, 4.618, 7.09], [1.559, 1.539, 7.09], [4.64, 4.618, 7.09], [1.538, -0.0, 8.182], [4.62, 3.079, 8.182], [1.538, 3.079, 8.182], [4.62, 6.157, 8.182], [3.079, 5.916, 9.255], [6.158, 2.833, 9.264], [6.158, 0.245, 9.264], [3.079, 3.319, 9.255], [6.164, 4.617, 11.326], [3.086, 1.539, 11.305], [3.084, 4.617, 11.73], [6.163, 1.539, 11.749], [4.62, 0.002, 13.818], [1.552, 3.074, 13.818], [4.62, 3.075, 13.818], [1.552, 0.003, 13.818], [6.166, 1.538, 16.072], [3.087, 4.617, 16.057], [3.087, 1.538, 16.146], [6.165, 4.617, 16.125], [1.556, 3.092, 18.381], [4.619, -0.016, 18.381], [1.556, -0.016, 18.381], [4.619, 3.092, 18.381]]}}, {"contact_face": "(110)", "contact_strains_percent": [2.9, -3.0], "area_angstrom2": 56.9, "formula": "C66In26Sc13Si71", "electron_barrier_eV": 0.32, "hole_barrier_eV": 1.9, "interface_energy_J_per_m2": 1.67, "rough_electron_barriers_at_the_semiconductors_upper_and_lower_faces_from_the_field_in_its_middle_eV": [-0.01, 0.64], "k_mesh": [4, 4, 1], "largest_force_eV_per_angstrom": 0.041, "relaxation_settled": true, "thickest_mixed_layer_angstrom": 0.0, "contact_atoms": 39, "contact_atoms_over_3.6_angstrom_from_the_semiconductors": 27, "structure_from_the_learned_potential": {"lattice_angstrom": [[6.157, 0.0, 0.0], [0.0, 9.236, 0.0], [3.036, -3.121, 41.37]], "species": ["In", "In", "Sc", "Sc", "In", "In", "In", "In", "Sc", "Sc", "In", "In", "Sc", "Si", "Si", "Si", "Si", "Si", "C", "C", "C", "C", "C", "C", "Si", "Si", "Si", "Si", "Si", "Si", "C", "C", "C", "C", "C", "C", "Si", "Si", "Si", "Si", "Si", "Si", "C", "C", "C", "C", "C", "C", "Si", "Si", "Si", "Si", "Si", "Si", "C", "C", "C", "C", "C", "C", "Si", "Si", "Si", "Si", "Si", "Si", "C", "C", "C", "C", "C", "C", "Si", "Si", "Si", "Si", "Si", "Si", "C", "C", "C", "C", "C", "C", "Si", "Si", "Si", "Si", "Si", "Si", "C", "C", "C", "C", "C", "C", "Si", "Si", "Si", "Si", "Si", "Si", "C", "C", "C", "C", "C", "C", "Si", "Si", "Si", "Si", "Si", "Si", "C", "C", "C", "C", "C", "C", "Si", "Si", "Si", "Si", "Si", "Si", "C", "C", "C", "C", "C", "C", "Si", "Si", "Si", "Si", "Si", "Si", "C", "C", "C", "C", "C", "C", "Si", "Si", "Si", "Si", "Si", "Si", "Sc", "Sc", "In", "In", "Sc", "Sc", "In", "In", "In", "In", "Sc", "Sc", "In", "In", "In", "In", "In", "In", "Sc", "Sc", "In", "In", "In", "In", "In", "In"], "cartesian_positions_angstrom": [[4.661, 6.993, -17.9], [4.663, 2.315, -17.906], [1.578, 6.972, -17.777], [1.58, 2.327, -17.779], [3.116, 4.649, -16.245], [0.031, 4.653, -16.164], [3.044, 9.267, -16.186], [0.053, 9.271, -16.124], [4.591, 6.963, -14.884], [4.595, 2.335, -14.896], [1.545, 2.461, -14.557], [1.543, 6.837, -14.55], [0.041, 9.244, -12.888], [3.041, -0.002, -12.668], [3.337, 3.031, -12.499], [3.335, 6.213, -12.502], [5.875, 3.012, -12.475], [5.873, 6.238, -12.473], [6.149, 4.626, -11.524], [3.081, 4.623, -11.511], [3.089, 7.732, -11.43], [3.09, 1.51, -11.433], [6.147, 7.682, -11.379], [6.149, 1.568, -11.38], [1.536, 4.624, -10.406], [1.53, 7.707, -10.362], [1.532, 1.538, -10.364], [4.614, 4.624, -10.35], [4.629, 7.73, -10.329], [4.63, 1.516, -10.33], [1.547, 6.147, -9.284], [1.547, 3.098, -9.286], [4.608, 3.088, -9.262], [4.609, 6.159, -9.261], [1.542, 9.241, -9.259], [4.616, 9.241, -9.225], [0.005, 6.155, -8.181], [0.006, 3.087, -8.182], [3.073, 6.151, -8.172], [3.072, 3.092, -8.172], [0.008, 9.24, -8.162], [3.071, 9.24, -8.16], [0.003, 1.55, -7.082], [0.002, 4.62, -7.084], [0.003, 7.693, -7.083], [3.074, 7.694, -7.08], [3.075, 1.549, -7.08], [3.076, 4.621, -7.074], [4.618, 7.694, -5.993], [4.618, 1.545, -5.993], [4.619, 4.62, -5.991], [1.539, 7.695, -5.989], [1.539, 1.545, -5.989], [1.538, 4.62, -5.988], [1.538, 3.082, -4.897], [1.538, 6.157, -4.898], [1.539, 0.002, -4.902], [4.618, 3.081, -4.9], [4.618, 6.157, -4.899], [4.618, 0.001, -4.904], [3.079, 0.0, -3.81], [3.079, 3.079, -3.81], [3.079, 6.157, -3.81], [6.157, 0.0, -3.81], [6.157, 3.079, -3.81], [6.157, 6.157, -3.81], [3.079, 1.539, -2.721], [3.079, 4.618, -2.721], [3.079, 7.696, -2.721], [6.157, 1.539, -2.721], [6.157, 4.618, -2.721], [6.157, 7.696, -2.721], [4.618, 7.696, -1.633], [4.618, 1.539, -1.633], [4.618, 4.618, -1.633], [1.539, 7.696, -1.633], [1.539, 1.539, -1.633], [1.539, 4.618, -1.633], [4.618, 0.0, -0.544], [4.618, 3.079, -0.544], [4.618, 6.157, -0.544], [1.539, 0.0, -0.544], [1.539, 3.079, -0.544], [1.539, 6.157, -0.544], [0.0, 6.157, 0.544], [0.0, 0.0, 0.544], [0.0, 3.079, 0.544], [3.079, 6.157, 0.544], [3.079, 0.0, 0.544], [3.079, 3.079, 0.544], [0.0, 7.696, 1.633], [0.0, 1.539, 1.633], [0.0, 4.618, 1.633], [3.079, 7.696, 1.633], [3.079, 1.539, 1.633], [3.079, 4.618, 1.633], [1.539, 4.618, 2.721], [1.539, 7.696, 2.721], [1.539, 1.539, 2.721], [4.618, 4.618, 2.721], [4.618, 7.696, 2.721], [4.618, 1.539, 2.721], [1.539, 6.157, 3.81], [1.539, 0.0, 3.81], [1.539, 3.079, 3.81], [4.618, 6.157, 3.81], [4.618, 0.0, 3.81], [4.618, 3.079, 3.81], [3.079, 3.082, 4.896], [3.08, 6.154, 4.892], [3.079, -0.007, 4.896], [6.157, 3.083, 4.896], [6.157, 6.155, 4.892], [6.157, -0.007, 4.896], [3.08, 1.538, 5.981], [6.156, 1.538, 5.98], [3.08, 7.68, 5.996], [3.079, 4.628, 5.997], [6.156, 7.68, 5.996], [-0.0, 4.629, 5.997], [1.54, 1.536, 7.053], [4.619, 1.535, 7.058], [1.54, 7.677, 7.078], [1.54, 4.63, 7.079], [4.619, 4.627, 7.082], [4.618, 7.68, 7.083], [1.54, 9.219, 8.137], [1.54, 3.087, 8.138], [4.618, 3.082, 8.15], [4.618, 9.224, 8.151], [4.619, 6.152, 8.233], [1.541, 6.154, 8.236], [0.01, 3.066, 9.212], [3.07, 3.065, 9.212], [3.069, 0.002, 9.212], [0.01, 0.002, 9.212], [6.157, 6.151, 9.323], [3.082, 6.15, 9.324], [3.055, 1.533, 10.271], [0.023, 1.534, 10.271], [0.007, 7.741, 10.402], [3.072, 7.742, 10.403], [0.007, 4.562, 10.404], [3.073, 4.56, 10.406], [4.617, 1.532, 11.31], [4.62, 4.089, 11.409], [4.619, 8.208, 11.411], [1.539, 1.535, 11.439], [1.539, 4.145, 11.472], [1.539, 8.154, 11.473], [3.067, 6.15, 12.408], [0.016, 6.152, 12.408], [4.616, 8.391, 14.065], [4.615, 3.92, 14.066], [1.537, 8.683, 14.156], [1.539, 3.625, 14.163], [0.014, 6.154, 15.524], [3.065, 6.155, 15.531], [6.103, 1.536, 15.553], [3.128, 1.534, 15.557], [4.621, 3.835, 17.254], [4.62, 8.466, 17.262], [1.54, 8.444, 17.226], [1.541, 3.863, 17.229], [3.073, 1.536, 18.79], [6.164, 1.533, 18.789], [3.082, 6.152, 18.776], [6.154, 6.15, 18.789], [1.547, 3.848, 20.36], [1.547, 8.451, 20.359], [4.621, 3.823, 20.403], [4.62, 8.484, 20.406], [6.152, 1.535, 21.977], [3.072, 1.532, 22.012], [6.139, 6.15, 21.962], [3.078, 6.148, 21.968]]}, "structure_relaxed_in_r2scan": {"lattice_angstrom": [[6.157, 0.0, 0.0], [0.0, 9.236, 0.0], [2.985, -3.115, 41.313]], "species": ["In", "In", "Sc", "Sc", "In", "In", "In", "In", "Sc", "Sc", "In", "In", "Sc", "Si", "Si", "Si", "Si", "Si", "C", "C", "C", "C", "C", "C", "Si", "Si", "Si", "Si", "Si", "Si", "C", "C", "C", "C", "C", "C", "Si", "Si", "Si", "Si", "Si", "Si", "C", "C", "C", "C", "C", "C", "Si", "Si", "Si", "Si", "Si", "Si", "C", "C", "C", "C", "C", "C", "Si", "Si", "Si", "Si", "Si", "Si", "C", "C", "C", "C", "C", "C", "Si", "Si", "Si", "Si", "Si", "Si", "C", "C", "C", "C", "C", "C", "Si", "Si", "Si", "Si", "Si", "Si", "C", "C", "C", "C", "C", "C", "Si", "Si", "Si", "Si", "Si", "Si", "C", "C", "C", "C", "C", "C", "Si", "Si", "Si", "Si", "Si", "Si", "C", "C", "C", "C", "C", "C", "Si", "Si", "Si", "Si", "Si", "Si", "C", "C", "C", "C", "C", "C", "Si", "Si", "Si", "Si", "Si", "Si", "C", "C", "C", "C", "C", "C", "Si", "Si", "Si", "Si", "Si", "Si", "Sc", "Sc", "In", "In", "Sc", "Sc", "In", "In", "In", "In", "Sc", "Sc", "In", "In", "In", "In", "In", "In", "Sc", "Sc", "In", "In", "In", "In", "In", "In"], "cartesian_positions_angstrom": [[4.685, 6.996, -17.886], [4.683, 2.301, -17.892], [1.604, 6.988, -17.721], [1.602, 2.309, -17.727], [3.121, 4.648, -16.256], [0.048, 4.649, -16.192], [3.073, 9.267, -16.169], [0.053, 9.264, -16.106], [4.587, 6.958, -14.894], [4.596, 2.343, -14.908], [1.538, 2.487, -14.553], [1.535, 6.804, -14.544], [0.072, 9.239, -12.854], [3.1, -0.011, -12.634], [3.307, 3.026, -12.508], [3.307, 6.213, -12.506], [5.904, 3.011, -12.498], [5.9, 6.236, -12.497], [6.144, 4.623, -11.535], [3.086, 4.618, -11.513], [3.088, 7.707, -11.417], [3.09, 1.525, -11.428], [6.139, 7.672, -11.376], [6.14, 1.572, -11.381], [1.534, 4.62, -10.412], [1.528, 7.697, -10.36], [1.53, 1.541, -10.364], [4.615, 4.62, -10.354], [4.624, 7.722, -10.324], [4.625, 1.516, -10.328], [1.542, 6.14, -9.282], [1.543, 3.097, -9.285], [4.61, 3.086, -9.26], [4.611, 6.151, -9.257], [1.538, 9.238, -9.261], [4.613, 9.238, -9.222], [0.004, 6.15, -8.179], [0.004, 3.086, -8.181], [3.071, 6.147, -8.173], [3.071, 3.09, -8.175], [0.006, 9.237, -8.165], [3.067, 9.237, -8.163], [0.003, 1.547, -7.082], [0.002, 4.618, -7.079], [0.003, 7.691, -7.082], [3.072, 7.691, -7.081], [3.072, 1.547, -7.081], [3.075, 4.618, -7.072], [4.617, 7.693, -5.995], [4.617, 1.544, -5.995], [4.617, 4.618, -5.991], [1.538, 7.693, -5.989], [1.538, 1.544, -5.989], [1.538, 4.618, -5.987], [1.538, 3.08, -4.894], [1.538, 6.156, -4.895], [1.539, 0.0, -4.899], [4.618, 3.08, -4.897], [4.618, 6.157, -4.898], [4.618, 0.001, -4.903], [3.079, 0.0, -3.81], [3.079, 3.079, -3.81], [3.079, 6.157, -3.81], [6.157, 0.0, -3.81], [6.157, 3.079, -3.81], [6.157, 6.157, -3.81], [3.079, 1.539, -2.721], [3.079, 4.618, -2.721], [3.079, 7.696, -2.721], [6.157, 1.539, -2.721], [6.157, 4.618, -2.721], [6.157, 7.696, -2.721], [4.618, 7.696, -1.633], [4.618, 1.539, -1.633], [4.618, 4.618, -1.633], [1.539, 7.696, -1.633], [1.539, 1.539, -1.633], [1.539, 4.618, -1.633], [4.618, 0.0, -0.544], [4.618, 3.079, -0.544], [4.618, 6.157, -0.544], [1.539, 0.0, -0.544], [1.539, 3.079, -0.544], [1.539, 6.157, -0.544], [0.0, 6.157, 0.544], [0.0, 0.0, 0.544], [0.0, 3.079, 0.544], [3.079, 6.157, 0.544], [3.079, 0.0, 0.544], [3.079, 3.079, 0.544], [0.0, 7.696, 1.633], [0.0, 1.539, 1.633], [0.0, 4.618, 1.633], [3.079, 7.696, 1.633], [3.079, 1.539, 1.633], [3.079, 4.618, 1.633], [1.539, 4.618, 2.721], [1.539, 7.696, 2.721], [1.539, 1.539, 2.721], [4.618, 4.618, 2.721], [4.618, 7.696, 2.721], [4.618, 1.539, 2.721], [1.539, 6.157, 3.81], [1.539, 0.0, 3.81], [1.539, 3.079, 3.81], [4.618, 6.157, 3.81], [4.618, 0.0, 3.81], [4.618, 3.079, 3.81], [3.079, 3.084, 4.899], [3.08, 6.157, 4.894], [3.079, -0.006, 4.899], [6.157, 3.084, 4.899], [6.156, 6.157, 4.894], [6.157, -0.006, 4.899], [3.081, 1.539, 5.982], [6.156, 1.539, 5.982], [3.08, 7.682, 5.998], [3.08, 4.632, 5.998], [6.157, 7.682, 5.998], [-0.0, 4.632, 5.998], [1.54, 1.539, 7.058], [4.618, 1.538, 7.065], [1.54, 7.68, 7.085], [1.54, 4.633, 7.085], [4.618, 4.627, 7.092], [4.618, 7.686, 7.092], [1.541, 9.223, 8.136], [1.541, 3.09, 8.136], [4.619, 3.081, 8.156], [4.619, 9.232, 8.157], [4.619, 6.156, 8.23], [1.541, 6.156, 8.238], [0.016, 3.063, 9.226], [3.065, 3.063, 9.226], [3.066, 0.014, 9.227], [0.016, 0.013, 9.226], [6.153, 6.156, 9.334], [3.086, 6.156, 9.336], [3.041, 1.538, 10.28], [0.04, 1.538, 10.278], [0.003, 7.752, 10.405], [3.08, 7.754, 10.407], [0.003, 4.56, 10.405], [3.08, 4.558, 10.406], [4.621, 1.539, 11.308], [4.62, 4.109, 11.434], [4.62, 8.203, 11.435], [1.54, 1.537, 11.511], [1.541, 4.198, 11.482], [1.541, 8.114, 11.484], [3.064, 6.155, 12.443], [0.017, 6.155, 12.432], [4.607, 8.369, 14.08], [4.608, 3.938, 14.079], [1.534, 8.779, 14.127], [1.535, 3.524, 14.123], [0.022, 6.152, 15.534], [3.041, 6.152, 15.545], [6.073, 1.535, 15.613], [3.157, 1.535, 15.612], [4.622, 3.81, 17.275], [4.622, 8.494, 17.274], [1.542, 8.48, 17.159], [1.542, 3.823, 17.158], [3.069, 1.534, 18.805], [6.177, 1.534, 18.805], [3.072, 6.151, 18.701], [6.152, 6.152, 18.724], [1.549, 3.854, 20.314], [1.55, 8.449, 20.313], [4.626, 3.833, 20.382], [4.626, 8.469, 20.381], [6.12, 1.534, 21.962], [3.056, 1.534, 21.99], [6.132, 6.151, 21.934], [3.09, 6.151, 21.925]]}}], "notes_on_the_results": {"notes": ["at electron barriers under 0.02 eV the Fermi level is inside r²SCAN's own conduction band, whose electrons may hold the barrier up", "the search could add or remove atoms at the chemical potentials given, as if from a reservoir, and the interface energy includes what that gained; had the two crystals been their only source, with pure elements left over, the same cells would give 2.27 J/m², or less if those elements reacted in turn"]}, "run_times": ["structure search with the learned potential PET-MAD, 3 runs (102 to 176 atoms): 516 to 680 s each on 16 vCPUs (AMD EPYC).", "r²SCAN relaxation in our DFT code, 2 runs (102 to 176 atoms): 168 to 198 s each on 16 vCPUs (AMD EPYC, Intel Xeon).", "r²SCAN single point in our DFT code (102 atoms): 233 s on 16 vCPUs (Intel Xeon).", "r²SCAN single point in our DFT code (176 atoms): 136 s on 16 vCPUs (AMD EPYC).", "structure search with the learned potential PET-MAD (149 atoms): 673 s on 16 vCPUs (Intel Xeon)."]}